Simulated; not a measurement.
{"formula": "Ca10AlTi8NbSi10O50", "space_group": "P-1", "property": "refractive index and optical absorption", "method": {"name": "r²SCAN by independent particles, moved to HSE06's gap, without excitons, local fields, phonons or spin–orbit coupling", "program": "dft", "known_error": "In our tests on 54 crystals with direct gaps over 1.2 eV, it missed the refractive index measured below the gap by 3% on average, while Abbe numbers were about a quarter too high, and absorption near the edge was often only half the measured."}, "notes": ["The onsets share the error of HSE06's gap. In our tests on 35 oxides of early transition metals to which it gave over 4 eV, HSE06's gap was always wider than the measured one, mostly an edge of absorption, by 1.0 eV on average.", "The remaining notes are on the crystal's structure and ground state.", "In a wide-gap oxide of Ti, V, Nb, Ta, Mo or W, the gap in r²SCAN is typically 0 to 15% below the measured edge of absorption, by our tests."], "values": {"refractive_index_at_long_wavelengths": 1.92, "electronic_permittivity": 3.69, "refractive_index_at_589_nm": 1.96, "refractive_index_at_589_nm_by_polarisation": {"at 26° from a": 1.9, "at 21° from c": 1.92, "at 3° from b": 2.07}, "birefringence_at_long_wavelengths": 0.144, "birefringence_at_589_nm": 0.166, "abbe_number": 29, "onset_of_direct_absorption_at_1_per_μm_eV": 4.79, "onset_above_band_gap_eV": 0.2, "onset_of_direct_absorption_at_10_per_μm_eV": 4.99, "direct_absorption_at_589_nm_per_μm": 0, "efficiency_of_an_ideal_solar_cell_0.5_μm_thick_by_direct_absorption_percent": 0.0}, "structure": {"cell": {"a": 6.573, "b": 7.038, "c": 21.963, "alpha": 86.77, "beta": 81.62, "gamma": 66.2}, "sites": [["Ca", "2i", 0.0651, 0.2335, 0.8684], ["Ca", "2i", 0.1379, 0.7538, 0.732], ["Ca", "2i", 0.2657, 0.2498, 0.4681], ["Ca", "2i", 0.3326, 0.7467, 0.3317], ["Ca", "2i", 0.4754, 0.2343, 0.068], ["Al", "1a", 0, 0, 0], ["Ti", "2i", 0.2009, 0.0013, 0.6], ["Ti", "2i", 0.2008, 0.5014, 0.6002], ["Ti", "2i", 0.3975, -0.0039, 0.2004], ["Ti", "2i", 0.3975, 0.4965, 0.1991], ["Nb", "1c", 0, 0.5, 0], ["Si", "2i", 0.0668, 0.7552, 0.8727], ["Si", "2i", 0.1382, 0.2514, 0.7278], ["Si", "2i", 0.2636, 0.7497, 0.4724], ["Si", "2i", 0.3341, 0.2486, 0.3275], ["Si", "2i", 0.454, 0.7547, 0.072], ["O", "2i", 0.0139, 0.2451, 0.9728], ["O", "2i", 0.0553, 0.383, 0.0862], ["O", "2i", 0.0572, 0.1191, 0.6849], ["O", "2i", 0.0697, 0.5917, 0.2249], ["O", "2i", 0.0958, 0.0831, 0.1735], ["O", "2i", 0.1009, 0.9094, 0.4259], ["O", "2i", 0.1263, 0.409, 0.3742], ["O", "2i", 0.1433, 0.8842, 0.9171], ["O", "2i", 0.1414, 0.6171, 0.515], ["O", "2i", 0.1877, 0.751, 0.6282], ["O", "2i", 0.2153, 0.2505, 0.572], ["O", "2i", 0.2594, 0.3853, 0.6854], ["O", "2i", 0.2527, 0.1157, 0.2849], ["O", "2i", 0.275, 0.5966, 0.8259], ["O", "2i", 0.2932, 0.9134, 0.0261], ["O", "2i", 0.3016, 0.088, 0.7736], ["O", "2i", 0.3338, 0.4061, 0.9746], ["O", "2i", 0.3402, 0.6154, 0.1147], ["O", "2i", 0.344, 0.8832, 0.515], ["O", "2i", 0.3868, 0.7469, 0.2279], ["O", "2i", 0.4089, 0.2479, 0.1717], ["O", "2i", 0.4552, 0.3819, 0.2848], ["O", "2i", 0.4576, 0.1185, 0.8851], ["O", "2i", 0.4716, 0.5891, 0.4258], ["O", "2i", 0.4972, 0.0887, 0.3738]], "relaxed_in": "r²SCAN", "starting_structure": "a calculated one from the Materials Project"}, "ground_state": {"method": "r²SCAN", "program": "dft", "energy_above_hull_meV_per_atom": 2, "magnetic_order": "none"}, "notes_on_the_results": {"notes": ["Every transition is moved up by 1.20 eV, which makes the least direct gap 4.76 eV, as in HSE06. The band gap in HSE06 is 4.59 eV, and without phonons nothing is absorbed between the two. The calculated cell is nearly 5 copies of a smaller one, whose bands it folds together, so the least direct gap here may be an indirect gap of that smaller cell.", "The transition across r²SCAN's least direct gap, at Γ in this cell's folded zone, is weak: its Kane energy 2|p|²/m is 0.11 eV, as a mean over polarisations. That is summed over the 2 transitions within about 0.03 eV of the lowest. The first transition at that point whose mean Kane energy is 1 eV or more lies 0.07 eV higher.", "Some polarisation reaches 1 per μm at 4.77 eV, and at 4.92 eV all of them do, a spread of 0.15 eV. The first polarisation lies at 5° from b and the last perpendicular to the ab plane, 89° apart.", "Up to 12 eV, the mean ε₂, smoothed by 0.1 eV, has peaks of 4.9 at 5.7 eV and 3.6 at 10.8 eV."]}, "run_times": {"this_property": ["HSE06 single point with band energies (80 atoms, 9 k-points, bands at 8 k-points): 2.2 min on 32 vCPUs (Intel Xeon).", "r²SCAN single point with independent-particle optics (80 atoms, 24 k-points, 12-point k-mesh for the optics, 581 bands, k·p interpolation between the k-points): 4.0 min on 16 vCPUs (AMD EPYC).", "r²SCAN single point with independent-particle optics (80 atoms, 24 k-points, 1 k-point for the optics, 222 empty bands): 71 s on 16 vCPUs (AMD EPYC).", "Together these used 2.5 vCPU-hours."]}}